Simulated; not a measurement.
{"molecule": "Hf(NMe2)", "what": "How (dimethylamido)hafnium ionises, takes up an electron and breaks into ions, in the gas", "formula": "C2H6HfN", "ligands": {"NMe2": "dimethylamido"}, "about": "Each species is calculated as one molecule in vacuum, in its lowest form found. Molecules are chosen to fill series, and some have never been made.", "series": ["The ions of M(NMe2), in the gas", "The ions of HfX, in the gas", "The ions of HfFₙ(NMe2), in the gas", "The ions of HfClₙ(NMe2), in the gas", "The ions of Hf(NH2)ₙ(NMe2), in the gas", "The ions of Hf(NMe2)ₙ, in the gas", "The ions of Hf(NMe2)(OH)ₙ, in the gas", "Ions by the loss of NMe2 from M(NMe2), in the gas", "Ions by the loss of X from HfX, in the gas", "Ions by the loss of NMe2 from HfFₙ(NMe2), in the gas", "Ions by the loss of NMe2 from HfClₙ(NMe2), in the gas", "Ions by the loss of NMe2 from Hf(NH2)ₙ(NMe2), in the gas", "Ions by the loss of NMe2 from Hf(NMe2)ₙ, in the gas", "Ions by the loss of NMe2 from Hf(NMe2)(OH)ₙ, in the gas"], "method": {"program": "PySCF 2.15.1, with density fitting. Our own code converges most of its orbitals, by direct minimisation, moves the atoms, and does some of its sums in a faster order.", "structures": "Relaxed in ωB97X-D3(BJ) and def2-TZVP (def2-SVP on C and H past 12 atoms), with core potentials beyond Kr, and with diffuse s and p functions for an anion. Differences of its forces gave the harmonic vibrations. Hirshfeld's charges and spins rest on spherical, spin-restricted Hartree–Fock atoms in their ground configurations, with fractional fillings.", "search": "A neutral's shapes, conformers and spins were searched with the learned potential OrbMol-v2, and then with DFT. Each ion was relaxed in its likely spins, first in def2-SVP, from the neutral's structure, from forms that the potential proposed and, with up to 8 atoms, from stretched and bent ones. NMe2⁺ also started with a hydrogen moved on to the radical's N, O or S. An ion is given in the lowest form that any start reached, even if its bonds changed. Other isomers weren't searched for, and may lie lower.", "energies": "Differences of single points on those structures, with all electrons and scalar relativity (X2C), in x2c-TZVPPall with diffuse s, p and d functions (on H, x2c-TZVPall with a diffuse s). Each electronic state is the lowest found in ωB97X-D3(BJ), and the other methods start from it. Open shells are unrestricted, and so is a singlet where that was found to lower it. The main method is ωB97M-V, whose VV10 term is added after convergence, and B2GP-PLYP is a double hybrid. Each species has the spin that is lowest in ωB97M-V, unless all three other functionals put another lower. PBE0, and r²SCAN more so, tend to spread a hole or an extra electron too widely, which makes such ions too stable. An anion counts only if it holds its electron, in ωB97M-V and at its own structure, since the energy of one that doesn't depends on the basis.", "CCSD(T)": "On BHandHLYP's determinant of the same state, in x2c-QZVPPall with diffuse s to f functions (on H, x2c-TZVPPall with diffuse s and p). The empty orbitals are cut to the natural ones with fillings over about 10⁻⁴, and MP2 adds the rest. The valence is correlated, with the outer core of groups 1 to 12 and the filled d shell of groups 13 and 14. It isn't extrapolated to a complete basis.", "shared_terms": "Every method's value includes the same spin–orbit shift, from two-component X2C with Boettger's screening, in a split-valence basis, with 30% exact and 70% non-collinear Slater exchange, whose spin part is scaled where a transition metal's spin would otherwise change. In tests that scaling itself lowered a state by up to 0.14 eV (2% of an ionisation energy), and which states had it isn't recorded. The shift can also miss much of a degenerate level's lowering, which matters most in small radicals of heavy metals. Adiabatic values and thresholds are for 0 K, with the same unscaled zero-point energies. Vertical ones have none. An affinity is positive where the anion lies below the neutral.", "neutrals_whose_search_was_refined_in_PBE0-D3(BJ)_in_dft": ["Hf(NMe2)", "NMe2"]}, "checks_against_measurements": ["On 24 measured vertical ionisation energies of transition metals' compounds (d⁰ and d¹⁰ halides and oxides, metallocenes and two carbonyls), ωB97M-V is off by a mean of 0.22 eV (2.3%), which passes the limit of 5% that was set beforehand, as do its trends. It had no case like this one, so this counts as unchecked.", "On 23 measured adiabatic ionisation energies of transition metals' compounds (small oxides, carbonyls, Cp compounds and three monofluorides), ωB97M-V is off by a mean of 0.22 eV (2.9%), which passes the limit of 5% that was set beforehand, as do its trends. It had no case like this one, so this counts as unchecked.", "On 16 measured thresholds of dissociative ionisation (of halomethanes, three hydrides and three carbonyls), ωB97M-V is off by a mean of 0.25 eV (2.1%), which passes the limit of 3% that was set beforehand, as do its trends. It had no case like this one, so this counts as unchecked.", "Vertical affinities and the other thresholds have no check of their own."], "check_of_the_search": "120 of these molecules, of up to 25 atoms, were drawn at random and calculated again from other starts, with twice the search. Of 63 main-group ones, 59 kept their ionisation energies and adiabatic affinity within 0.05 eV (about 0.5% of an ionisation energy), and in 1 a value changed by over 0.2 eV or only one search found the ion. Of 57 with a transition metal, 54 kept their ionisation energies and adiabatic affinity within 0.05 eV (about 0.5% of an ionisation energy), and in none a value changed by over 0.2 eV or only one search found the ion.", "check_in_a_second_code": "Psi4 1.11 repeated ωB97M-V's single points for 56 small molecules drawn at random, from its own first guess and with no search for the electronic state. Of 99 adiabatic ionisation energies and affinities, 88 agree within 0.02 eV (about 0.2% of an ionisation energy, or 1% of an affinity), and 9 differ by over 0.1 eV. In 8 of those Psi4's total energies are the higher, as they would be if it stopped in a higher state. The median difference is 0.3 meV. ", "doubts": ["One determinant may give only part of the spin–orbit lowering of the free Hf, so thresholds that produce it may be too high.", "One determinant may give only part of the spin–orbit lowering of the free Hf⁺, so thresholds that produce it may be too high.", "Some of these results are doubtful; see the notes after them."], "ionisation": {"vertical_ionisation_energy": {"eV": {"ωB97M-V": 6.02, "PBE0-D3(BJ)": 6.0, "r²SCAN-D4": 5.97, "B2GP-PLYP-D3(BJ)": 5.98, "CCSD(T)": 6.02}, "agreement": "They agree on its sign, and span 0.05 eV (1% of ωB97M-V's).", "of_which_eV": {"spin–orbit": 0.11}}, "adiabatic_ionisation_energy": {"eV": {"ωB97M-V": 5.9, "PBE0-D3(BJ)": 5.9, "r²SCAN-D4": 5.88, "B2GP-PLYP-D3(BJ)": 5.8, "CCSD(T)": 5.93}, "agreement": "They agree on its sign, and span 0.13 eV (2% of ωB97M-V's).", "of_which_eV": {"zero-point": 0.02, "spin–orbit": 0.11}}, "the_ion's_relaxation_from_the_neutral's_structure_in_ωB97M-V_eV": -0.14, "the_orbital_that_is_emptied_in_ωB97M-V": {"percent_on": {"Hf 5d": 88, "beyond the free atoms' filled and partly filled shells": 9}, "rms_radius_Å": 1.4, "note": "One of the two states is a broken-symmetry singlet, which can make this orbital too local.", "without_that_electron_it_is_a": "singlet"}}, "attachment": {"notes": ["At the neutral's structure, Hf(NMe2)⁻ isn't bound in these calculations, so no vertical affinity is given.", "The lowest form found of Hf(NMe2)⁻ doesn't hold its electron in ωB97M-V."]}, "breaking": {"a_threshold_is": "The least energy that an electron has to bring, for two parts at rest in their lowest forms. An ion can appear later than that, since no barrier or rate of breaking is calculated, and attachment happens only at the molecule's resonances, which aren't calculated either. A negative threshold means that the step gives out energy. To break a bond into neutrals or an ion pair, an electron usually has to excite the molecule first, which can take several eV more than the energy given. Only the breaks that are listed were calculated, and another, such as one within a ligand or the loss of H2 or HX, may need less.", "breaks": [{"parts": [{"species": "Hf", "name": "hafnium atom", "spins": {"Hf": "triplet", "Hf⁺": "doublet"}, "in_ωB97M-V_eV": {"adiabatic ionisation energy": 6.46}, "notes": ["No form of Hf⁻ was found that holds its electron and lies less than 1 eV above Hf, in ωB97X-D3(BJ) and without zero-point energy."]}, {"species": "NMe2", "name": "dimethylaminyl radical", "spins": {"NMe2": "doublet", "NMe2⁺": "singlet", "NMe2⁻": "singlet"}, "in_ωB97M-V_eV": {"adiabatic ionisation energy, to NMe2⁺ (rearranged)": 5.76, "adiabatic electron affinity": 0.47}, "notes": ["NMe2⁺ has 1 stretched or broken C–H bond (1.97 Å) and 1 new N–H contact at a bonding distance (1.02 Å).", "In the search's def2-SVP, the lowest form with the neutral's bonds is a triplet 3.2 eV higher, which may not be a minimum."]}], "thresholds": [{"bond dissociation energy at 0 K": "Hf(NMe2) → Hf + NMe2", "eV": {"ωB97M-V": 3.87, "PBE0-D3(BJ)": 3.88, "r²SCAN-D4": 3.84, "B2GP-PLYP-D3(BJ)": 4.03, "CCSD(T)": 4.02}, "agreement": "They agree on its sign, and span 0.19 eV (5% of ωB97M-V's).", "of_which_eV": {"zero-point": -0.1, "spin–orbit": 0.02}}, {"dissociative ionisation": "e⁻ + Hf(NMe2) → Hf⁺ + NMe2 + 2 e⁻", "eV": {"ωB97M-V": 10.33, "PBE0-D3(BJ)": 10.45, "r²SCAN-D4": 10.39, "B2GP-PLYP-D3(BJ)": 10.53, "CCSD(T)": 10.45}, "agreement": "They agree on its sign, and span 0.20 eV (2% of ωB97M-V's).", "of_which_eV": {"zero-point": -0.1, "spin–orbit": -0.16}, "dissociation_energy_of_Hf(NMe2)⁺_into_these_in_ωB97M-V_eV": 4.43}, {"dissociative ionisation": "e⁻ + Hf(NMe2) → Hf + NMe2⁺ (rearranged) + 2 e⁻", "eV": {"ωB97M-V": 9.63, "PBE0-D3(BJ)": 9.77, "r²SCAN-D4": 9.84, "B2GP-PLYP-D3(BJ)": 9.77, "CCSD(T)": 9.75}, "agreement": "They agree on its sign, and span 0.21 eV (2% of ωB97M-V's).", "of_which_eV": {"zero-point": 0.05, "spin–orbit": 0.02}, "dissociation_energy_of_Hf(NMe2)⁺_into_these_in_ωB97M-V_eV": 3.73}, {"dissociative attachment": "e⁻ + Hf(NMe2) → Hf + NMe2⁻", "eV": {"ωB97M-V": 3.4, "PBE0-D3(BJ)": 3.48, "r²SCAN-D4": 3.44, "B2GP-PLYP-D3(BJ)": 3.57, "CCSD(T)": 3.51}, "agreement": "They agree on its sign, and span 0.17 eV (5% of ωB97M-V's).", "of_which_eV": {"zero-point": -0.17, "spin–orbit": 0.02}}, {"ion pair": "e⁻ + Hf(NMe2) → Hf⁺ + NMe2⁻ + e⁻", "eV": {"ωB97M-V": 9.86, "PBE0-D3(BJ)": 10.06, "r²SCAN-D4": 9.99, "B2GP-PLYP-D3(BJ)": 10.07, "CCSD(T)": 9.94}, "agreement": "They agree on its sign, and span 0.21 eV (2% of ωB97M-V's).", "of_which_eV": {"zero-point": -0.17, "spin–orbit": -0.16}}]}], "notes": ["In ωB97M-V the lowest dissociative ionisation here is e⁻ + Hf(NMe2) → Hf + NMe2⁺ (rearranged) + 2 e⁻, at 9.63 eV. It's the lowest in the other methods too.", "Of the thresholds given, the lowest whose ion keeps its own bonds is e⁻ + Hf(NMe2) → Hf⁺ + NMe2 + 2 e⁻, at 10.33 eV."]}, "structures": [{"species": "Hf(NMe2)", "spin": "doublet", "⟨S²⟩_in_ωB97M-V": 0.76, "in_ωB97X-D3(BJ)": {"parts": [{"part": "Hf", "count": 1, "Hirshfeld_charge_e": 0.15, "Hirshfeld_spin": 0.98}, {"part": "NMe2", "count": 1, "distances_Å": {"Hf–N": 1.987}, "Hirshfeld_charge_e": -0.15, "Hirshfeld_spin": 0.02}], "zero_point_energy_eV": 2.216, "atoms_Å": "Hf 0.000 0.000 0.000; C -0.024 1.743 2.473; N -0.786 1.221 1.357; C -2.165 1.660 1.315; H -0.457 1.435 3.434; H 0.021 2.839 2.451; H 1.005 1.366 2.435; H -2.236 2.752 1.227; H -2.713 1.351 2.215; H -2.673 1.221 0.448"}}, {"species": "Hf(NMe2)⁺", "spin": "singlet", "⟨S²⟩_in_ωB97M-V": 0.06, "spins_relaxed": ["singlet", "triplet"], "electronic_energies_of_other_low_spins_over_this_one_eV": {"triplet": {"ωB97M-V": 0.65, "PBE0-D3(BJ)": 0.33, "r²SCAN-D4": 0.22, "B2GP-PLYP-D3(BJ)": 0.55}}, "starts_relaxed": {"by the learned potential": 20, "by DFT": 4}, "in_ωB97X-D3(BJ)": {"parts": [{"part": "Hf", "count": 1, "Hirshfeld_charge_e": 0.87, "Hirshfeld_spin": 0.0}, {"part": "NMe2", "count": 1, "distances_Å": {"Hf–N": 1.903}, "Hirshfeld_charge_e": 0.13, "Hirshfeld_spin": 0.0}], "zero_point_energy_eV": 2.233, "atoms_Å": "Hf 0.000 0.000 0.000; C 0.008 1.707 2.422; N -0.759 1.176 1.290; C -2.155 1.624 1.231; H -0.456 1.397 3.362; H 0.038 2.798 2.370; H 1.035 1.332 2.406; H -2.191 2.712 1.142; H -2.682 1.311 2.135; H -2.666 1.190 0.366"}}], "notes_on_the_results": {"doubts": ["In the reference determinant of CCSD(T), Hf(NMe2)⁺ is a mixture of spins (⟨S²⟩ is 0.42, against 0.00 for a pure singlet), which makes CCSD(T) less sure.", "In ωB97M-V, Hf⁺ is a mixture of spins (⟨S²⟩ is 0.91, against 0.75 for a pure doublet), and no energy is corrected for that.", "In the reference determinant of CCSD(T), Hf(NMe2)⁺ at the neutral's structure is a mixture of spins (⟨S²⟩ is 0.48, against 0.00 for a pure singlet), which makes CCSD(T) and B2GP-PLYP-D3(BJ) less sure."]}, "run_times": ["ωB97X-D3(BJ) relaxations of a neutral species, with its vibrations, and its single points in four functionals and with spin–orbit coupling, and its ions at that structure, its Hartree–Fock orbitals and its dipole in small fields, in PySCF, 3 runs (1 to 10 atoms): 173 to 1,559 s each on 4 vCPUs (AMD EPYC).", "CCSD(T) in a quadruple-zeta basis, in PySCF, 3 runs (10 atoms): 817 to 1,065 s each on 8 vCPUs (AMD EPYC, Intel Xeon).", "search over the ions' shapes, conformers and spins, with the learned potential OrbMol-v2, 2 runs (9 to 10 atoms): 39 to 78 s each on 4 vCPUs (AMD EPYC).", "ωB97X-D3(BJ) relaxations of a cation, with its vibrations, and its single points in four functionals and with spin–orbit coupling, in PySCF, 3 runs (1 to 10 atoms): 96 to 953 s each on 4 vCPUs (AMD EPYC, Intel Xeon).", "ωB97X-D3(BJ) relaxations of an anion, in PySCF, 2 runs (1 to 10 atoms): 20 to 1,849 s each on 4 vCPUs (AMD EPYC).", "CCSD(T) in a quadruple-zeta basis, in PySCF, 5 runs (1 to 9 atoms): 47 to 250 s each on 4 vCPUs (AMD EPYC, Intel Xeon).", "ωB97X-D3(BJ) relaxations of an anion, with its vibrations, and its single points in four functionals and with spin–orbit coupling, in PySCF (9 atoms): 236 s on 4 vCPUs (AMD EPYC).", "a repeat of two charges' ωB97M-V single points, for the orbital between them, in PySCF (10 atoms): 88 s on 4 vCPUs (AMD EPYC)."]}